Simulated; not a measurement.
{"formula": "CoRu4Ga5", "space_group": "P4/mmm", "property": "magnetic ground state among collinear orders", "method": {"name": "r²SCAN", "program": "dft", "known_error": "On metals of V to Ni other than oxides and halides in our tests, it told rightly whether a magnet has a net moment or is an antiferromagnet in 82 of 96, made strong magnets' net moments 14% too large on average, and gave moments to 13 of 22 that have no magnetic order. Its competing phases and elements may have used any of our builds. Put on one zero, their energies agreed within 0.13 meV per atom in nine of ten, but about one magnetic run in fifty ended in another state."}, "notes": ["The moments are spins alone, and a site's is that within a sphere whose radius is about 0.4 of its atom's shortest bond.", "A label such as Ru1 counts that element's sites, in the structure's order.", "r²SCAN puts the magnetic metals Cr, Fe and Co too low in energy beside many of their compounds, so one that has been made can seem unstable, most of all where that element is among its competing phases.", "Plain r²SCAN's moments in the antiferromagnetic metals that we tested were about right where the measured ones are large, but 1 to 2 μB too high where those are about 2 μB or less. Plain r²SCAN also gives moments, small or large, to many metals that have no magnetic order."], "caution": "Some of these results are doubtful; see the notes after them.", "structure": {"cell": {"a": 2.982, "c": 14.802}, "sites": [["Co", "1a", 0, 0, 0], ["Ru", "2g", 0, 0, 0.1934], ["Ru", "2g", 0, 0, 0.3982], ["Ga", "1d", 0.5, 0.5, 0.5], ["Ga", "2h", 0.5, 0.5, 0.094], ["Ga", "2h", 0.5, 0.5, 0.2962]], "relaxed_in": "r²SCAN", "starting_structure": "a calculated one from the Alexandria database"}, "values": {"magnetic_order": "antiferromagnetic", "kind_of_order_is_decided_in_this_method": true, "net_moment_μB_per_formula_unit": 0.0, "site_moments_μB": {"Co": [0.88, -0.88], "Ru1": [0.04, -0.04]}, "list_of_orders": [{"order": "the ground state's order (spins opposed in half of the Co–Co pairs at 2.98 Å, all at 4.22 Å and none at 14.79 Å)", "energy_meV_per_magnetic_atom": -10.4}, {"order": "spins opposed in half of the Co–Co pairs at 2.98 Å, all at 4.22 Å and all at 14.79 Å", "energy_meV_per_magnetic_atom": -9.0}, {"order": "parallel spins", "energy_meV_per_magnetic_atom": 0}, {"order": "spins opposed in half of the Co–Co pairs at 2.98 Å, all at 4.22 Å and half at 14.79 Å", "energy_meV_per_magnetic_atom": 9.5}]}, "ground_state": {"method": "r²SCAN", "program": "dft", "energy_above_hull_meV_per_atom": 35}, "notes_on_the_results": {"notes": ["By their coarse meshes of k-points, the list's energies can be several meV off.", "Spins are opposed in half of the Co–Co pairs at 2.98 Å and in all at 4.22 Å. The spins form alternating (100) layers, 3.0 Å apart.", "This is the lowest state found from nine collinear starts. The list's distances and energies, per Co, are from rougher runs with fewer k-points, on the structure relaxed from parallel spins. With the two compared states relaxed and with the full k-points, this state lies 15.4 meV per Co below the state whose large Co spins are parallel. The list leaves out further states, from +17.6 up.", "In its magnetic order, a distortion strains the crystal by up to 0.4%, which is averaged out in the structure that is given."]}}